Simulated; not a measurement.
{"formula": "Y2AgAu4Ga3", "space_group": "P-4m2", "property": "electric field gradients and quadrupole couplings", "method": {"name": "r²SCAN", "program": "dft", "known_error": "These runs use's own PAW data, which differ from the ground state's."}, "notes": ["The gradients are for atoms at rest. Vzz is the tensor's principal value of largest size. A coupling is the size of eQVzz/h, for the isotope's tabulated quadrupole moment Q (Stone, IAEA, INDC(NDS)-0833, 2021). A site's number counts its element's sites in the structure's order.", "Spin–orbit coupling is left out, which can move the gradients at and beside Au. In our tests it moved some heavy elements' by next to nothing, and Bi's in Bi₂Se₃ by over half."], "caution": "Some of these results are doubtful; see the notes after them.", "structure": {"cell": {"a": 4.199, "c": 11.329}, "sites": [["Y", "2g", 0, 0.5, 0.2585], ["Ag", "1a", 0, 0, 0], ["Au", "1c", 0.5, 0.5, 0.5], ["Au", "1d", 0, 0, 0.5], ["Au", "2g", 0, 0.5, 0.8482], ["Ga", "1b", 0.5, 0.5, 0], ["Ga", "2g", 0, 0.5, 0.6314]], "relaxed_in": "r²SCAN", "starting_structure": "a calculated one from the Alexandria database"}, "values": {"sites": {"Y": {"Vzz_1e21_V_per_m2": 3.58, "asymmetry": 0.26}, "Ag": {"Vzz_1e21_V_per_m2": -4.11, "asymmetry": 0.0}, "Au1": {"Vzz_1e21_V_per_m2": -6.49, "asymmetry": 0.0, "Vzz_axis": "along c", "isotope": "197Au", "quadrupole_coupling_size_MHz": 85.8, "highest_NQR_line_MHz": 42.9}, "Au2": {"Vzz_1e21_V_per_m2": -6.41, "asymmetry": 0.0, "Vzz_axis": "along c", "isotope": "197Au", "quadrupole_coupling_size_MHz": 84.7, "highest_NQR_line_MHz": 42.4}, "Au3": {"Vzz_1e21_V_per_m2": -8.7, "asymmetry": 0.24, "Vzz_axis": "along c (towards a neighbouring Ga)", "isotope": "197Au", "quadrupole_coupling_size_MHz": 115, "highest_NQR_line_MHz": 58.0}, "Ga1": {"Vzz_1e21_V_per_m2": -2.75, "asymmetry": 0.0, "isotope": "69Ga", "quadrupole_coupling_size_MHz": 11.4, "highest_NQR_line_MHz": 5.69}, "Ga2": {"Vzz_1e21_V_per_m2": -1.31, "asymmetry": 0.26, "isotope": "69Ga", "quadrupole_coupling_size_MHz": 5.42, "highest_NQR_line_MHz": 2.74}}}, "ground_state": {"method": "r²SCAN", "program": "dft", "energy_above_hull_meV_per_atom": 70, "magnetic_order": "none"}, "notes_on_the_results": {"notes": ["By Löwdin's projections in the DFT code, Au1's d orbitals hold 9.60 electrons, and dxy + dx²−y² − (dxz + dyz)/2 − dz² is +0.03, with z along the axis of Vzz; Au2's d orbitals hold 9.59 electrons, and dxy + dx²−y² − (dxz + dyz)/2 − dz² is +0.03, with z along the axis of Vzz; Au3's d orbitals hold 9.60 electrons, and dxy + dx²−y² − (dxz + dyz)/2 − dz² is +0.04, with z along the axis of Vzz. These counts move charge from anions to cations, so they compare only between sites with like neighbours, and to about 0.03 electron. A positive imbalance makes Vzz more positive, but uneven p orbitals, which aren't counted, often outweigh it.", "The gradient at Au1, Au2 and Au3 is less sure than the known error says. Those of linear gold(I) were 11 to 38% too small, and those of square-planar gold(III) up to 1.9 mm/s off, most of all where the measured one is near zero.", "At Y, Ag, Ga1 and Ga2, a coarser mesh of k-points may change the gradient by up to a quarter, or by 0.04 × 10²¹ V/m² where it is small."]}, "run_times": {"this_property": ["r²SCAN single point with electric field gradients (10 atoms, 1,960 k-points): 2.4 min on 4 vCPUs (Intel Xeon).", "r²SCAN single point with electric field gradients on a coarser k-mesh as a check (10 atoms, 968 k-points): 80 s on 4 vCPUs (Intel Xeon).", "r²SCAN single point (10 atoms, 432 k-points): 33 s on 4 vCPUs (AMD EPYC).", "Together these used 17 vCPU-minutes."]}}